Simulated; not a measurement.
{"formula": "NaCrW2O8", "space_group": "P2/c", "property": "refractive index and optical absorption", "method": {"name": "r²SCAN+U by independent particles, moved to HSE06's gap, without excitons, local fields, phonons or spin–orbit coupling", "program": "dft", "known_error": "We have no test on magnets, and in our tests on 54 other crystals with direct gaps over 1.2 eV, it missed the refractive index measured below the gap by 3% on average."}, "notes": ["In a magnet one shift for all transitions is crude, and those within an ion's own shell, which colour many such crystals, are missing. If p, d or f levels of W form a band edge, spin–orbit coupling mixes them, which can brighten a weak or forbidden transition, though not one that parity forbids, and can shrink the spread between polarisations.", "The onsets share the error of HSE06's gap. In our tests on 44 magnetic insulators of 3d metals, HSE06 missed the measured gap, mostly an edge of absorption, by 0.7 eV on average, and was usually too wide.", "The remaining notes are on the crystal's structure and ground state.", "In our tests on oxides, the gap in r²SCAN with a U missed measured ones by 0.5 eV on average, and was about as often too wide as too narrow.", "r²SCAN+U can choose the wrong magnetic order, or give one to a crystal that really has none."], "values": {"refractive_index_at_long_wavelengths": 2.14, "electronic_permittivity": 4.59, "refractive_index_at_589_nm": 2.21, "refractive_index_at_589_nm_by_polarisation": {"along b": 2.17, "at 19° from a": 2.22, "at 19° from c": 2.24}, "birefringence_at_long_wavelengths": 0.064, "birefringence_at_589_nm": 0.073, "abbe_number": 24, "onset_of_direct_absorption_at_1_per_μm_eV": 3.67, "onset_above_band_gap_eV": 0.21, "onset_of_direct_absorption_at_10_per_μm_eV": 4.7, "direct_absorption_at_589_nm_per_μm": 0, "efficiency_of_an_ideal_solar_cell_0.5_μm_thick_by_direct_absorption_percent": 0.6}, "structure": {"cell": {"a": 9.808, "b": 5.733, "c": 4.949, "beta": 90.12}, "sites": [["Na", "2e", 0, 0.1916, 0.25], ["Cr", "2f", 0.5, 0.1481, 0.25], ["W", "4g", 0.2646, 0.3179, 0.7361], ["O", "4g", 0.1465, 0.1202, 0.6168], ["O", "4g", 0.1714, 0.4117, 0.0474], ["O", "4g", 0.3771, 0.3742, 0.4216], ["O", "4g", 0.3917, 0.1209, 0.9103]], "relaxed_in": "r²SCAN+U (U = 1 eV on Cr and 3 eV on W)", "starting_structure": "a calculated one from the Materials Project"}, "ground_state": {"method": "r²SCAN+U", "program": "dft", "energy_above_hull_meV_per_atom": 0, "magnetic_order": "antiferromagnetic"}, "notes_on_the_results": {"notes": ["Every transition is moved up by 1.05 eV, which makes the least direct gap 3.48 eV, as in HSE06. The band gap in HSE06 is 3.46 eV, and without phonons nothing is absorbed between the two.", "The transition across r²SCAN+U's least direct gap is forbidden or nearly so: its Kane energy 2|p|²/m is under 0.01 eV. The first transition at that point whose mean Kane energy is 1 eV or more lies 1.56 eV higher.", "Some polarisation reaches 1 per μm at 3.61 eV, and at 3.96 eV all of them do, a spread of 0.35 eV. The first polarisation lies at 4° from c and the last at 12° from a, 73° apart.", "Up to 10 eV, the mean ε₂, smoothed, has a peak of 6.7 at 7.0 eV."]}, "run_times": {"this_property": ["HSE06 single point with band energies (48 atoms, 20 k-points, bands at 8 k-points, spin-polarised): 2.2 min on 32 vCPUs (AMD EPYC).", "r²SCAN+U single point with independent-particle optics, 2 runs (48 atoms, 64 k-points, spin-polarised): 72 s (1 k-point for the optics, 125 empty bands) and 84 min (187 empty bands) on 16 vCPUs (AMD EPYC).", "Together these used 24 vCPU-hours."]}}